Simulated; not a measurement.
{"material": "amorphous Si₃₆H₃₂N₃₂ at 2.284 g/cm³", "family": "covalent amorphous films", "design": {"base": "Si", "second": "H", "second_percent": 32, "third": "N", "third_percent": 32, "fourth": null, "fourth_percent": 0, "packing": 90}, "nominal_atomic_percent": {"H": 32.0, "N": 32.0, "Si": 36.0}, "method": "One cell of this glass, which learned potentials quenched from the melt and DFT then relaxed. One cell's values scatter about the glass's. Springs hindered gas molecules from forming while it was hot, and where there is Si they also hinder any O from bonding to C or H. The density is an input. So fast a quench leaves far more dangling bonds than a real film has, and the composition may really crystallise or unmix. VASP then calculated the cells in r²SCAN+rVV10 at one k-point, without spin. A cell counts as relaxed if no force is over 0.15 eV/Å. A learned potential proposes how the ions follow a strain or a field, and directions in which it slides are pinned. That can leave one cell's modulus a fifth too high. The moduli are Voigt's averages, an upper bound. Neighbours are counted within 0.4 Å of the sum of their covalent radii but not across four-membered rings, and their means are over the atoms other than hydrogen. The mean bond length averages each kind of bond's median, and leaves out bonds to hydrogen. The formation energy is from the elements' crystals and molecules, whose runs had their own cutoff and k-meshes, with no correction. The electrons' responses are plain r²SCAN's. The spectrum is of independent electrons on a finer mesh, with the empty bands raised by HSE06's shift. The index is at 633 nm, from ε∞ in a finite field, with that spectrum's dispersion. A defect's absorption can pull a cell's index below √ε∞.", "check_against_measurements": {"summary": "Against measurements on deposited films, at their measured densities, this method's mean error, and its root-mean-square error in a change, were: Young's modulus 15% high and 31% (9 cases, and 4 with no value); index 31% high and 76% (10 cases, and 7 with no value); dielectric constant κ 4% low and 23% (13 cases, and 1 with no value). Over amorphous materials of all sorts, they were 1% high and 2% for 50 bond lengths, and 1% high and 13% for 53 coordination numbers. The index did no better than predicting no change. No formation energy or thermal conductivity was compared.", "properties": {"Young's modulus": {"bar": "missed, with an error in a change of 31%, against a bar of 22% and 143% for predicting no change", "least_change_taken_as_resolved": "37%"}, "dielectric constant κ": {"bar": "missed, with an error in a change of 23%, against a bar of 15% and 40% for predicting no change", "least_change_taken_as_resolved": "27%"}, "mean bond length": {"bar": "missed, with an error in a change of 2.7% among films, against a bar of 2% and 22% for predicting no change", "least_change_taken_as_resolved": "4%"}, "mean coordination number": {"bar": "missed, with an error in a change of 13% (15% among films), against a bar of 10% and 69% for predicting no change", "least_change_taken_as_resolved": "17%"}}, "failed": {"refractive index": "an error in a change of 76%, against a bar of 3.5% and 18% for predicting no change"}}, "atoms_in_the_cell": {"H": 41, "N": 41, "Si": 46}, "density_g_per_cm3": 2.284, "youngs_modulus_gpa": 127.109, "mean_coordination": 3.54, "mean_bond_length_angstrom": 1.792, "formation_energy_ev_per_atom": -0.577, "pressure_gpa": -1.382, "static_dielectric_constant": 7.191, "refractive_index": 2.166, "bulk_modulus_gpa": 79.053, "shear_modulus_gpa": 51.586, "electronic_dielectric_constant": 4.201, "hse06_gap_between_levels_at_gamma_ev": 2.281, "failures": [], "structure_from_the_learned_potential": {"cubic_cell_side_angstrom": 11.152, "positions_angstrom": {"H": [[8.557, 4.767, 11.106], [6.382, 7.407, 3.066], [0.733, 8.94, 3.149], [1.557, 3.341, 7.73], [1.73, 3.325, 5.514], [1.903, 5.272, 2.43], [10.432, 8.015, 0.436], [6.968, 2.417, 6.784], [10.142, 1.601, 9.048], [2.213, 2.913, 2.63], [5.885, 4.039, 7.797], [2.06, 4.896, 4.166], [10.194, 3.075, 10.567], [8.938, 1.103, 5.073], [8.733, 9.23, 1.89], [10.561, 7.591, 4.091], [8.938, 3.43, 8.032], [3.95, 3.796, 2.673], [6.364, 7.181, 0.246], [2.753, 0.346, 0.515], [3.337, 7.615, 7.955], [2.013, 6.009, 8.792], [8.463, 9.06, 10.821], [7.979, 9.813, 4.112], [7.548, 6.416, 8.98], [3.015, 2.353, 4.326], [0.526, 0.648, 10.099], [3.668, 8.886, 5.846], [9.939, 6.443, 10.173], [7.632, 6.113, 4.176], [3.084, 9.817, 9.664], [0.009, 0.164, 5.472], [8.611, 1.138, 7.317], [0.959, 8.029, 8.319], [5.936, 9.831, 4.619], [8.887, 6.768, 1.21], [9.424, 10.029, 6.286], [0.434, 9.449, 5.332], [10.323, 5.515, 8.219], [8.021, 4.935, 2.441], [1.896, 2.171, 10.29]], "N": [[2.346, 4.719, 11.096], [4.235, 2.44, 0.337], [10.878, 2.257, 6.671], [3.786, 2.107, 6.781], [10.906, 4.951, 1.036], [5.719, 4.693, 0.78], [5.26, 10.965, 10.91], [6.152, 1.268, 4.697], [7.425, 10.776, 9.175], [0.374, 1.9, 1.22], [3.597, 3.83, 9.061], [5.944, 4.436, 5.507], [7.024, 1.914, 11.023], [3.232, 8.905, 3.243], [10.316, 7.637, 6.656], [4.247, 6.652, 1.783], [5.539, 10.733, 7.064], [9.355, 0.347, 0.014], [4.344, 6.438, 9.979], [4.66, 0.297, 2.342], [0.55, 10.178, 0.963], [0.003, 2.37, 4.007], [3.175, 4.992, 6.501], [8.097, 3.509, 4.586], [0.078, 5.049, 5.821], [7.521, 0.456, 2.241], [4.093, 9.06, 0.695], [10.024, 9.62, 8.809], [10.149, 10.956, 3.2], [8.316, 5.74, 6.593], [9.019, 2.731, 1.692], [5.409, 8.799, 9.091], [5.362, 1.589, 8.83], [7.667, 8.525, 7.457], [6.372, 2.875, 2.559], [3.757, 11.144, 4.958], [1.746, 7.246, 5.273], [5.582, 6.547, 7.29], [1.757, 0.268, 3.087], [4.376, 6.664, 4.679], [1.689, 7.405, 0.977]], "Si": [[9.373, 8.966, 7.304], [8.541, 10.317, 2.852], [0.629, 9.25, 9.085], [0.249, 3.341, 5.463], [5.358, 3.327, 8.95], [8.265, 1.361, 0.93], [5.616, 9.772, 1.4], [0.492, 10.276, 2.656], [5.202, 6.281, 0.353], [10.25, 0.952, 4.464], [4.3, 0.709, 7.777], [11.088, 0.493, 0.264], [1.391, 5.615, 1.12], [0.611, 8.608, 0.204], [3.203, 7.996, 1.68], [5.266, 6.424, 3.205], [8.865, 10.222, 10.006], [6.538, 9.706, 8.101], [3.314, 10.682, 3.386], [1.164, 1.907, 2.754], [2.869, 1.406, 5.452], [2.039, 11.029, 8.299], [6.661, 2.784, 5.407], [0.179, 8.012, 5.285], [4.123, 0.794, 0.716], [3.251, 7.985, 4.783], [1.783, 5.533, 5.455], [5.333, 4.283, 2.448], [7.295, 6.788, 7.569], [2.909, 3.143, 10.649], [6.144, 1.221, 2.981], [9.544, 5.818, 0.294], [8.001, 3.523, 2.827], [4.666, 7.351, 8.523], [5.424, 10.973, 5.387], [2.971, 3.524, 7.413], [6.382, 0.762, 9.921], [7.569, 5.068, 5.192], [9.583, 2.123, 7.807], [4.388, 9.567, 10.258], [10.053, 5.933, 6.838], [0.936, 0.932, 6.659], [4.761, 5.605, 6.014], [10.459, 3.251, 0.853], [5.844, 3.227, 11.104], [3.005, 5.436, 9.694]]}}, "structure_relaxed_by_dft": {"cubic_cell_side_angstrom": 11.152, "positions_angstrom": {"H": [[8.627, 4.794, 11.041], [6.436, 7.423, 3.151], [0.697, 8.934, 3.113], [1.5, 3.445, 7.821], [1.706, 3.282, 5.658], [1.952, 5.324, 2.48], [10.45, 8.046, 0.608], [6.949, 2.456, 6.806], [10.03, 1.593, 9.058], [2.29, 2.906, 2.663], [5.854, 4.042, 7.787], [2.022, 4.779, 4.185], [10.242, 3.085, 10.573], [8.891, 1.152, 4.975], [8.724, 9.242, 1.916], [10.53, 7.587, 4.063], [8.832, 3.401, 7.986], [3.962, 3.872, 2.695], [6.464, 7.199, 0.08], [2.816, 0.419, 0.487], [3.326, 7.531, 7.86], [2.0, 5.973, 8.818], [8.44, 9.057, 10.92], [7.998, 9.867, 4.138], [7.528, 6.391, 8.981], [2.927, 2.324, 4.503], [0.539, 0.714, 10.065], [3.601, 8.882, 5.809], [10.017, 6.533, 10.209], [7.659, 6.153, 4.158], [2.905, 9.029, 9.454], [11.058, 0.092, 5.443], [8.521, 1.095, 7.276], [0.889, 7.862, 8.445], [5.975, 9.887, 4.663], [8.897, 6.76, 1.234], [9.433, 10.048, 6.312], [0.46, 9.44, 5.271], [10.312, 5.542, 8.255], [8.07, 4.964, 2.454], [1.938, 2.148, 10.339]], "N": [[2.401, 4.725, 11.142], [4.314, 2.476, 0.351], [10.785, 2.201, 6.654], [3.695, 2.003, 6.959], [10.952, 4.98, 1.037], [5.767, 4.741, 0.758], [5.412, 11.031, 11.032], [6.133, 1.315, 4.722], [7.441, 10.762, 9.2], [0.406, 1.922, 1.244], [3.603, 3.811, 9.09], [5.953, 4.469, 5.476], [7.13, 1.999, 10.981], [3.254, 8.942, 3.182], [10.327, 7.646, 6.638], [4.373, 6.808, 1.697], [5.512, 10.731, 7.113], [9.379, 0.338, 0.038], [4.38, 6.412, 9.931], [4.628, 0.438, 2.42], [0.601, 10.212, 0.95], [0.043, 2.39, 4.025], [3.183, 4.947, 6.49], [8.103, 3.536, 4.593], [0.062, 5.031, 5.843], [7.542, 0.51, 2.269], [3.996, 9.218, 0.498], [9.974, 9.523, 8.864], [10.162, 10.998, 3.165], [8.323, 5.758, 6.594], [9.059, 2.759, 1.709], [5.393, 8.807, 9.066], [5.362, 1.569, 8.892], [7.665, 8.518, 7.455], [6.386, 2.917, 2.552], [3.754, 11.132, 4.989], [1.728, 7.196, 5.186], [5.58, 6.564, 7.249], [1.769, 0.273, 3.098], [4.357, 6.651, 4.622], [1.726, 7.423, 0.947]], "Si": [[9.363, 8.961, 7.311], [8.553, 10.357, 2.862], [0.577, 9.159, 9.096], [0.234, 3.314, 5.513], [5.348, 3.285, 8.927], [8.301, 1.386, 0.942], [5.629, 9.662, 1.062], [0.509, 10.3, 2.65], [5.283, 6.33, 0.269], [10.245, 0.988, 4.452], [4.191, 0.487, 8.069], [11.128, 0.524, 0.249], [1.446, 5.645, 1.149], [0.606, 8.621, 0.225], [3.251, 8.106, 1.565], [5.286, 6.486, 3.165], [8.85, 10.185, 10.05], [6.523, 9.701, 8.11], [3.356, 10.733, 3.388], [1.211, 1.92, 2.782], [2.831, 1.316, 5.598], [1.909, 10.803, 8.146], [6.658, 2.812, 5.424], [0.175, 7.999, 5.251], [4.202, 0.816, 0.757], [3.228, 7.988, 4.714], [1.787, 5.486, 5.449], [5.347, 4.318, 2.418], [7.28, 6.793, 7.572], [2.948, 3.136, 10.688], [6.127, 1.248, 2.998], [9.589, 5.851, 0.298], [8.024, 3.542, 2.837], [4.648, 7.384, 8.492], [5.414, 11.011, 5.448], [2.928, 3.478, 7.451], [6.435, 0.784, 9.955], [7.588, 5.104, 5.181], [9.488, 2.085, 7.789], [4.142, 9.801, 9.923], [10.059, 5.941, 6.857], [0.805, 0.824, 6.669], [4.749, 5.613, 5.998], [10.502, 3.272, 0.865], [5.899, 3.26, 11.085], [3.028, 5.425, 9.706]]}}, "run_times": ["melt and quenches on learned NEPs in LAMMPS, and an anneal on PET-MAD-S 1.6, 6 runs (128 to 129 atoms): 7,130 to 8,171 s each on 4 vCPUs (AMD EPYC).", "r²SCAN+rVV10 relaxation in VASP, 6 runs (128 to 129 atoms): 760 to 2,129 s each on 16 vCPUs (AMD EPYC, Intel Xeon).", "r²SCAN response to a field in VASP, 4 runs (128 atoms): 814 to 1,475 s each on 16 vCPUs (AMD EPYC).", "r²SCAN+rVV10 force constants in VASP, 4 runs (128 atoms): 563 to 877 s each on 16 vCPUs (AMD EPYC, Intel Xeon).", "r²SCAN+rVV10 elastic constants in VASP, 6 runs (128 to 129 atoms): 1,224 to 1,496 s each on 16 vCPUs (AMD EPYC).", "HSE06 levels in VASP, 4 runs (128 atoms): 117 to 167 s each on 16 vCPUs (AMD EPYC).", "r²SCAN optical spectrum in VASP, 4 runs (128 atoms): 359 to 694 s each on 16 vCPUs (AMD EPYC, Intel Xeon)."]}